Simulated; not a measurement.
{"formula": "Mg2TaAlB8", "space_group": "P6/mmm", "property": "Bader charges", "method": {"name": "r²SCAN, with Bader's analysis of the density", "program": "our DFT code", "known_error": "In our tests on over 100 crystals, our DFT code's and VASP's mean charges of an element differed by 0.01 e in the median, and by about 0.3 e at most, in perchlorates, where our DFT code's match a calculation with all the electrons."}, "notes": ["Sites are numbered by element in the order of the structure's list, and are given only where an element's atoms differ by 0.05 e or more.", "A Bader charge is not an oxidation state: in a salt it's usually smaller, and in an alloy it also counts how the atoms share the space.", "Our own script averages the atoms' charges, and gives any maximum of the density on a bond between two like atoms of a non-metal or metalloid to those atoms.", "Electrons between the atoms, as in an electride, count as an atom's unless the density has a maximum there.", "The values leave out spin–orbit coupling."], "values": {"mean_charges_e": {"Mg": 1.67, "Ta": 1.56, "Al": 2.37, "B": -0.91}, "charges_of_unlike_sites_e": {"B1": -0.8, "B2": -1.02}, "mean_basin_volumes_Å3": {"Mg": 5.0, "Ta": 11.4, "Al": 4.0, "B": 10.5}}, "structure": {"cell": {"a": 3.034, "c": 13.741}, "sites": [["Mg", "2e", 0, 0, 0.2567], ["Ta", "1a", 0, 0, 0], ["Al", "1b", 0, 0, 0.5], ["B", "4h", "1/3", "2/3", 0.124], ["B", "4h", "1/3", "2/3", 0.3854]], "relaxed_in": "r²SCAN", "starting_structure": "a calculated one, made by putting other elements into a structure from the Materials Project or the Crystallography Open Database and relaxing it with the learned potential PET-OMat"}, "ground_state": {"method": "r²SCAN", "program": "our DFT code", "energy_above_hull_meV_per_atom": 15, "magnetic_order": "none"}, "run_times": {"this_property": ["Our DFT code, r²SCAN single point with Bader charges (12 atoms, 1,024 k-points): 23 s on 4 vCPUs (AMD EPYC)."]}}